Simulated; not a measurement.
{"formula": "Sc3AsS2", "space_group": "Immm", "property": "band gap", "method": {"name": "HSE06, without phonons or spin–orbit coupling", "program": "dft", "known_error": "In our tests HSE06 closed several narrow gaps, of up to 0.3 eV, and an optical one of 0.75 eV. A zero can also be false where the real crystal has a lower symmetry."}, "notes": ["The calculation keeps the crystal's symmetry, so it could miss a gap that needs orbitals or charges to order, or atoms to pair."], "values": {"band_gap_eV": 0.0}, "structure": {"cell": {"a": 3.755, "b": 5.303, "c": 11.234}, "sites": [["Sc", "2a", 0, 0, 0], ["Sc", "4i", 0, 0, 0.3314], ["As", "2d", 0.5, 0, 0.5], ["S", "4j", 0.5, 0, 0.1665]], "relaxed_in": "r²SCAN", "starting_structure": "a calculated one from the Alexandria database"}, "ground_state": {"method": "r²SCAN", "program": "dft", "energy_above_hull_meV_per_atom": 7, "band_gap_eV": 0.0, "magnetic_order": "none"}, "run_times": {"this_property": ["HSE06 single point with band energies (6 atoms, 135 k-points, bands at 9 k-points): 83 s on 16 vCPUs (AMD EPYC)."]}}